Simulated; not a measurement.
{"formula": "Pt2ZrGa", "space_group": "Fm-3m", "property": "relaxed structure and formation energy", "method": {"name": "r²SCAN", "program": "our DFT code", "known_error": "On alloys and other crystals with few anions or none in our tests, it missed measured formation enthalpies by 0.05 eV per atom and volumes by 1.5% on average. Its competing phases and elements may have used any of our builds. Put on one zero, their energies agreed within 0.13 meV per atom in nine of ten, but about one magnetic run in fifty ended in another state."}, "notes": ["A learned potential took the relaxation's first steps, and DFT finished it. No distortion of lower symmetry was looked for, except any that an order of spins or orbitals brings, so the crystal may be unstable against one.", "The values with spin–orbit coupling rest on a further run, with no atom moved. All the others leave it out. In our tests on six compounds, our DFT code and VASP differed by 0.01 eV per atom on average in the coupling's effect on the formation energy.", "The hull is built from a list of measured and predicted phases of these elements, in the same method. Most of those were relaxed by a learned potential and then loosely by DFT, which in a few left the potential's cell as it was.", "In our tests the cohesive energies of 22 transition metals missed by 0.4 eV per atom on average, and a compound carries its elements' errors in proportion.", "The states at the Fermi level are averaged over about 0.1 eV.", "The formation energy is relative to fcc Pt, ω-Zr (lower in r²SCAN than its usual form) and α-Ga."], "values": {"formation_energy_eV_per_atom": -0.895, "energy_above_hull_meV_per_atom": 194, "cohesive_energy_eV_per_atom": 5.87, "band_gap_eV": 0.0, "states_at_fermi_level_per_eV_per_atom": 0.52, "unenhanced_sommerfeld_coefficient_mJ_per_K2_per_mol_of_atoms": 1.23, "density_g_per_cm3": 13.59, "volume_Å3_per_atom": 16.84, "magnetic_order": "none", "formation_energy_with_spin_orbit_eV_per_atom": -0.863, "band_gap_with_spin_orbit_eV": 0.0, "states_at_fermi_level_with_spin_orbit_per_eV_per_atom": 0.54, "dimensions_of_bonding": 3, "is_polar": false, "nearest_neighbours_Å": {"Pt–Ga": 2.8, "Pt–Zr": 2.8}, "neighbours": {"Pt": "4 Ga at 2.80 Å, 4 Zr at 2.80 Å and 6 Pt at 3.23 Å", "Zr": "8 Pt at 2.80 Å and 6 Ga at 3.23 Å", "Ga": "8 Pt at 2.80 Å and 6 Zr at 3.23 Å"}, "lowest_mixture_of_other_formulas": [{"formula": "ZrPtGa", "space_group": "P-62c", "share_of_atoms": 0.5, "formation_energy_eV_per_atom": -1.08, "structure_is_from": "the Materials Project"}, {"formula": "ZrPt3", "space_group": "P6_3/mmc", "share_of_atoms": 0.333, "formation_energy_eV_per_atom": -1.119, "structure_is_from": "the Materials Project"}, {"formula": "PtGa", "space_group": "P6_3/mmc", "share_of_atoms": 0.167, "formation_energy_eV_per_atom": -0.708, "structure_is_from": "Alexandria"}], "energy_above_that_mixture_meV_per_atom": 136}, "structure": {"cell": {"a": 6.458}, "sites": [["Pt", "8c", 0.25, 0.25, 0.25], ["Zr", "4a", 0, 0, 0], ["Ga", "4b", 0.5, 0.5, 0.5]], "relaxed_in": "r²SCAN", "before_relaxation": {"source": "a guess, made by putting other elements into a known structure and scaling its cell", "space_group": "Fm-3m", "cell": {"a": 6.464}, "sites": [["Pt", "8c", 0.25, 0.25, 0.25], ["Zr", "4a", 0, 0, 0], ["Ga", "4b", 0.5, 0.5, 0.5]]}}, "notes_on_the_results": {"notes": ["The crystal lies 194 meV per atom above another structure of this formula, one from our own calculations in space group P6_3/mmc. That structure has a formation energy of −1.089 eV per atom and 17.2 Å³ per atom, and is listed with 8 atoms in its primitive cell. On its own mesh of k-points, that structure's gap is zero in r²SCAN.", "The relaxed crystal is itself among the listed phases, one built by analogy.", "No lower state came from starting with parallel spins."]}, "run_times": {"relaxation_and_ground_state": ["The learned potential PET-MAD, first guess at the structure, which DFT may not use (4 atoms): 11 s on 4 vCPUs (AMD EPYC).", "Our DFT code, r²SCAN single point, 4 runs (4 atoms): from 6 s (8×8×8 k-mesh, light settings) to 9 s (8×8×8 k-mesh, spin-polarised, light settings) on 4 vCPUs (Intel Xeon), summing to 33 s.", "Our DFT code, r²SCAN relaxation, 2 runs (4 atoms): 11 s (8×8×8 k-mesh, 3 steps) and 23 s (15×15×15 k-mesh, 4 steps) on 4 vCPUs (Intel Xeon).", "Our DFT code, r²SCAN single point with band energies (4 atoms, 9×9×9 k-mesh, bands at 132 k-points): 11 s on 4 vCPUs (Intel Xeon).", "Our DFT code, r²SCAN single point with density of states (4 atoms, 13×13×13 k-mesh): 9 s on 4 vCPUs (Intel Xeon).", "Our DFT code, r²SCAN+SOC single point with density of states (4 atoms, 13×13×13 k-mesh): 7 s on 16 vCPUs (AMD EPYC).", "Together these used 8.4 vCPU-minutes."]}}